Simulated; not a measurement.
{"formula": "LuNi4P2", "space_group": "P4_2/mnm", "property": "optical response and colour of a metal", "method": {"name": "r²SCAN", "program": "dft", "known_error": "In our tests on 21 metals, its reflectance near 633 nm missed the measured one by 4 percentage points in the median, but by 19 to 28 in copper, TiN and AuAl₂, and in an earlier test by 38 in VN."}, "notes": ["The spectrum is that of independent particles, without local fields or spin–orbit coupling. The free electrons' damping isn't calculated, but taken as 0.1 eV. The transitions between bands are smeared by 0.1 eV, and their lifetimes, which would smooth peaks and dips, are left out.", "A reflectance is a flat surface's at normal incidence, and the colour is that of its mirror reflection in daylight. They and ε are means over polarisations. The film is free-standing and has that mean ε, and the sunlight is AM1.5G. The sphere is far smaller than the wavelength, and a value for a range is a mean over photon energy.", "The lowest plasmon is taken as the first energy at which ε₁ rises through zero with an ε₂ under 2, or under 5 if that zero is sharp. The strongest peak of energy loss can lie far higher. Over 8 eV ε₁ often grazes zero, so the plasmon can be many eV wide, and another zero could have counted. Its energy hasn't been tested against measurement."], "values": {"unscreened_plasma_energy_of_free_electrons_eV": 2.89, "least_unscreened_plasma_energy_over_polarisations_eV": 2.66, "polarisation_of_plasmon_and_onset": "along c", "lowest_plasmon_eV": 19.3, "interband_onset_eV": null, "reflectance_percent": {"450 nm": 41, "550 nm": 48, "633 nm": 53, "650 nm": 54}, "permittivity_at_633_nm": {"ε1": -3.6, "ε2": 14}, "interband_ε2": {"0.5 eV": 112, "0.75 eV": 55, "1 eV": 33, "1.25 eV": 24, "1.5 eV": 20, "2 eV": 13, "3 eV": 9.7, "5 eV": 7.5}, "plasmonic_quality_−ε1/ε2_at_633_nm": 0.26, "colour_CIELAB": {"L*": 75, "a*": 3, "b*": 8, "C*": 8}, "sunlight_absorbed_by_an_opaque_piece_percent": 43, "daylight_through_a_10_nm_film_percent": 36, "width_of_hyperbolic_range_eV": 0.0, "absorption_of_a_small_sphere_in_water_um2_per_um3": {"400 to 700 nm": 21, "700 to 1350 nm": 6.3}, "mean_interband_ε2_from_800_to_2500_nm": 42}, "structure": {"cell": {"a": 6.993, "c": 3.545}, "sites": [["Lu", "2a", 0, 0, 0], ["Ni", "8i", 0.1656, 0.5829, 0], ["P", "4f", 0.2795, 0.2795, 0]], "relaxed_in": "r²SCAN", "starting_structure": "a calculated one from the Materials Project"}, "ground_state": {"method": "r²SCAN", "program": "dft", "energy_above_hull_meV_per_atom": 0, "magnetic_order": "none"}, "notes_on_the_results": {"notes": ["The DFT code found the electrons' ground state again for the spectrum, with its own PAW datasets, at the structure that an earlier build had relaxed. The spectrum's ε₁ includes, at each photon energy, the part from the empty bands above those that are summed, and from the atoms' cores where their datasets allow that.", "The free electrons' plasma energy is 2.89 eV (2.7 across c and 3.3 along c). The plasmon is given for light polarised along c, where the crystal conducts best. That polarisation's ε₁ first rises through zero at 2.54 eV, but with an ε₂ of 8.4 that is too damped to count as a plasmon. The lowest zero that is sharp, or has little loss, is the plasmon at 19.30 eV.", "Up to 8 eV, the mean ε₂ of the transitions between bands has a local peak of 8.4 at 5.7 eV. For light polarised along c, the ε₂ of the transitions between bands is already over 1 at 0.3 eV, the lowest energy that is looked at, so no onset is given. A clear window, in which it stays under 1 just above the plasmon, is looked for only where the plasmon lies under 5 eV.", "At 633 nm, depending on the polarisation, it reflects 50% across c and 59% along c, a contrast of 9 points.", "Between 0.5 and 5 eV, a small sphere of it in water absorbs with its most prominent peak at 4.12 eV, where its cross-section for each volume is 44 μm² per μm³ and ε is 0.89 + 6.9i for the polarisation that absorbs most. The sphere's plasmon needs ε₁ near −3.5 and a small ε₂.", "From 2.38 eV to 2.53 eV, ε₁ is negative for one polarisation and positive for another, and that is the widest of several such stretches. But to count as hyperbolic it has to be larger in size than ε₂ in both, and no such range is 0.05 eV wide. Within that stretch it comes nearest at 2.48 eV, where ε is 0.71 + 11i across c and −0.57 + 8.3i along c."]}, "run_times": {"this_property": ["r²SCAN single point with independent-particle optics (14 atoms, 350 k-points, 108 empty bands, k·p interpolation between 175 of the k-points): 3.4 min on 16 vCPUs (Intel Xeon)."]}}